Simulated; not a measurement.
{"formula": "AlTa4S8", "space_group": "P6_3/mmc", "property": "relaxed structure and formation energy", "method": {"name": "r²SCAN", "program": "dft", "known_error": "On compounds other than oxides and halides in our tests, it missed measured formation enthalpies by 0.06 eV per atom and volumes by 1.6% on average. Its competing phases and elements may have used any of our builds. Put on one zero, their energies agreed within 0.13 meV per atom in nine of ten, but about one magnetic run in fifty ended in another state."}, "notes": ["A learned potential took the relaxation's first steps, and DFT finished it. No distortion of lower symmetry was looked for, except any that an order of spins or orbitals brings, so the crystal may be unstable against one.", "The values with spin–orbit coupling rest on a further run, with no atom moved. All the others leave it out.", "The hull is built from a list of measured and predicted phases of these elements, in the same method. Most of those were relaxed by a learned potential and then loosely by DFT, which in a few left the potential's cell as it was.", "In our tests the cohesive energies of 22 transition metals missed by 0.4 eV per atom on average, and a compound carries its elements' errors in proportion.", "The states at the Fermi level are averaged over about 0.1 eV.", "A label such as Ta1 counts that element's sites, in the structure's order.", "The formation energy is relative to fcc Al, bcc Ta and orthorhombic S₈."], "caution": "Some of these results are doubtful; see the notes after them.", "structure": {"cell": {"a": 6.657, "c": 12.105}, "sites": [["Al", "2a", 0, 0, 0], ["Ta", "2b", 0, 0, 0.25], ["Ta", "6h", 0.4942, 0.9884, 0.25], ["S", "4f", "1/3", "2/3", 0.1195], ["S", "12k", 0.1675, 0.335, 0.6208]], "relaxed_in": "r²SCAN", "before_relaxation": {"source": "a guess, made by putting other elements into another crystal's structure, and relaxing or resizing it with learned potentials", "space_group": "P6_3/mmc", "cell": {"a": 6.635, "c": 12.273}, "sites": [["Al", "2a", 0, 0, 0], ["Ta", "2b", 0, 0, 0.25], ["Ta", "6h", 0.4936, 0.9872, 0.25], ["S", "4f", "1/3", "2/3", 0.1207], ["S", "12k", 0.166, 0.332, 0.6214]]}}, "values": {"formation_energy_eV_per_atom": -1.263, "energy_above_hull_meV_per_atom": 0, "cohesive_energy_eV_per_atom": 5.81, "band_gap_eV": 0.0, "states_at_fermi_level_per_eV_per_atom": 0.25, "unenhanced_sommerfeld_coefficient_mJ_per_K2_per_mol_of_atoms": 0.59, "density_g_per_cm3": 7.2, "volume_Å3_per_atom": 17.87, "magnetic_order": "none", "formation_energy_with_spin_orbit_eV_per_atom": -1.257, "band_gap_with_spin_orbit_eV": 0.0, "states_at_fermi_level_with_spin_orbit_per_eV_per_atom": 0.23, "dimensions_of_bonding": 3, "is_polar": false, "nearest_neighbours_Å": {"Al–S": 2.42, "Ta–S": 2.44}, "neighbours": {"Al": "6 S at 2.42 Å and 2 Ta at 3.03 Å [AlS₆ octahedron]", "Ta1": "6 S at 2.48 Å, 2 Al at 3.03 Å and 6 Ta at 3.33 Å [TaS₆ trigonal prism]", "Ta2": "6 S (2 at 2.44 and 4 at 2.50 Å) and 6 Ta (2 at 3.21, 2 at 3.33 and 2 at 3.44 Å) [TaS₆ trigonal prism]", "S1": "3 Ta at 2.44 Å", "S2": "1 Al at 2.42 Å and 3 Ta (1 at 2.48 and 2 at 2.50 Å)"}, "lowest_mixture_of_other_formulas": [{"formula": "Ta3S5", "space_group": "P1", "share_of_atoms": 0.615, "formation_energy_eV_per_atom": -1.242, "structure_is_by_analogy": true}, {"formula": "AlTa3S6", "space_group": "P6_3/mcm", "share_of_atoms": 0.256, "formation_energy_eV_per_atom": -1.253, "structure_is_by_analogy": true}, {"formula": "Al2S3", "space_group": "I4_1/amd", "share_of_atoms": 0.128, "formation_energy_eV_per_atom": -1.244, "structure_is_from": "the Materials Project"}], "energy_above_that_mixture_meV_per_atom": -18}, "notes_on_the_results": {"notes": ["Through its 6 S, Al shares faces with 2 Ta, and corners with 12 Ta. Through its 6 S, Ta1 shares faces with 2 Al, and edges with 6 Ta. Through its 6 S, Ta2 shares edges with 6 Ta, and corners with 4 Al.", "Learned potentials relaxed some other structures of this formula and put them higher, and DFT didn't calculate them, so one may still be lower. The nearest is in space group F-43m, and is estimated to lie about 35 meV per atom higher.", "The relaxed crystal is itself among the listed phases, one built by analogy with a form of MnTa₄S₈.", "No lower state came from starting with parallel spins."]}, "run_times": {"relaxation_and_ground_state": ["The learned potential PET-MAD, first guess at the structure, which DFT may not use (26 atoms): 16 s on 4 vCPUs (AMD EPYC).", "r²SCAN single point, 2 runs (26 atoms): 10 s (81 k-points, light settings) and 48 s (32 k-points, spin-polarised) on 4 vCPUs (AMD EPYC).", "r²SCAN single point, 3 runs (26 atoms): from 10 s (81 k-points, spin-polarised, light settings) to 12 s (256 k-points) on 16 vCPUs (AMD EPYC), summing to 32 s.", "r²SCAN relaxation (26 atoms, 108 k-points, 6 steps): 11 s on 16 vCPUs (AMD EPYC).", "r²SCAN single point with band energies (26 atoms, 144 k-points, bands at 64 k-points): 17 s on 16 vCPUs (AMD EPYC).", "r²SCAN single point with density of states (26 atoms, 75 k-points, 600-point k-mesh for the density of states): 16 s on 16 vCPUs (AMD EPYC).", "r²SCAN+SOC single point with density of states (26 atoms, 75 k-points, 600-point k-mesh for the density of states): 47 s on 16 vCPUs (AMD EPYC).", "Together these used 38 vCPU-minutes."]}}